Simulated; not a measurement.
{"material": "amorphous Ta₀.₇Ti₀.₃O₂.₃₅ on 4H-SiC", "family": "amorphous insulators on GaN and silicon carbide", "design": {"channel": "4H-SiC", "host": "Ta", "guest": "Ti", "share": 0.3, "nitrogen": 0}, "what": "one periodic stack of amorphous Ta₀.₇Ti₀.₃O₂.₃₅ and 4H-SiC(0001), with two interfaces", "formula": "Ta20Ti8C120H24O78Si120", "method": "Quenched from the melt with the learned potential PET-MAD, and partly relaxed in r²SCAN with the channel's inner planes held. The barriers use this stack's line-up, HSE06 edges for the channel, and dielectric-dependent PBE0 edges for the vibrating glass. The channel is two mirrored halves, whose backs are capped with hydrogen and face each other across a gap.", "check_against_measurements": {"summary": "Barriers for holes were compared with 18 photoemission values from three groups, mostly of simple oxides on GaN. A change of insulator within one group's values was 0.63 eV off, against 1.03 eV for predicting no change, but among the metal oxides alone it was hardly better than predicting no change. Barriers for electrons failed the same check (1.6 eV off, no better than no change), and oxynitrides, the interface's own dipole and the other properties are unchecked.", "properties": {"barrier for holes": {"bar": "missed, with an error in a change of 0.63 eV, where 0.5 was allowed and predicting no change gives 1.03", "least_change_taken_as_resolved": "0.65 eV"}}, "failed": {"barrier for electrons": "an error in a change of 1.63 eV, against a bar of 0.50 and 1.60 for predicting no change"}}, "known_limit": "Against 12 measured cases on GaN and SiC, ten of this method's conduction edges were within about 0.8 eV, as often high as low. MgO's was about 3 eV too low, and that of an oxide of Al and Ti 1.5 eV too high. So a change in the barrier for electrons between insulators was no better than predicting none.", "caveats": ["By our own rule, a cell is partly crystallised if its cations' strongest Bragg peak is over half a perfect crystal's. Glassy ones have 0.15 to 0.4 of it, and some lie between.", "The hybrid's gaps of these glasses can miss those of real films by about 2 eV either way. Silica's is 9.9 eV against a measured 8.9 (Afanas'ev and Stesmans, 2000), and MgO's barriers on GaN are 2.3 eV for holes and 0.1 for electrons, against a measured 1.2 and 2.8 (Supardan and colleagues, 2019)."], "quench_ps": 13.8, "partly_crystallised": false, "strongest_bragg_peak_of_the_cations": 0.477, "barriers_ev": {"electrons": 0.009, "holes": 2.049}, "r2scan_gap_at_one_k_point_ev": 2.369, "largest_force_left_ev_angstrom": 0.073, "structure_from_learned_potential": {"lattice_angstrom": [[9.228, 5.328, 0.0], [-9.228, 5.328, 0.0], [0.0, 0.0, 45.943]], "sites_fractional": [["Si", 0.0044, 0.503, 0.5961], ["Si", 0.1649, 0.8332, 0.596], ["Si", 0.0032, 0.002, 0.5965], ["Si", 0.1661, 0.3332, 0.5961], ["Si", 0.3345, 0.6729, 0.5965], ["Si", 0.3352, 0.173, 0.5965], ["Si", 0.5026, 0.5042, 0.597], ["Si", 0.6645, 0.8361, 0.5971], ["Si", 0.5018, 0.0033, 0.5957], ["Si", 0.6632, 0.3363, 0.5979], ["Si", 0.8332, 0.6719, 0.5966], ["Si", 0.8373, 0.1729, 0.5967], ["C", 0.1678, 0.6694, 0.582], ["C", 0.3333, 0.003, 0.5837], ["C", 0.1675, 0.1685, 0.5823], ["C", 0.3338, 0.5032, 0.584], ["C", 0.501, 0.8364, 0.5822], ["C", 0.5002, 0.3372, 0.5823], ["C", 0.6669, 0.671, 0.5828], ["C", 0.834, 0.0023, 0.5841], ["C", 0.6687, 0.1713, 0.5834], ["C", 0.8343, 0.5028, 0.5844], ["C", 0.0002, 0.8352, 0.5823], ["C", 0.0021, 0.3365, 0.582], ["Si", 0.1668, 0.6669, 0.5415], ["Si", 0.3332, 0.0006, 0.542], ["Si", 0.1668, 0.167, 0.5416], ["Si", 0.3334, 0.5005, 0.5422], ["Si", 0.5002, 0.8336, 0.5415], ["Si", 0.5, 0.334, 0.5417], ["Si", 0.6666, 0.6675, 0.5418], ["Si", 0.8332, 0.0002, 0.5423], ["Si", 0.6672, 0.1678, 0.5421], ["Si", 0.8332, 0.5003, 0.5424], ["Si", 0.9999, 0.8335, 0.5416], ["Si", 0.0003, 0.3339, 0.5415], ["C", 0.1667, 0.5, 0.5281], ["C", 0.3333, 0.8333, 0.5281], ["C", 0.1667, 1.0, 0.5281], ["C", 0.3333, 0.3333, 0.5281], ["C", 0.5, 0.6667, 0.5281], ["C", 0.5, 0.1667, 0.5281], ["C", 0.6667, 0.5, 0.5281], ["C", 0.8333, 0.8333, 0.5281], ["C", 0.6667, 1.0, 0.5281], ["C", 0.8333, 0.3333, 0.5281], ["C", 0.0, 0.6667, 0.5281], ["C", 0.0, 0.1667, 0.5281], ["Si", 0.1667, 0.5, 0.4869], ["Si", 0.3333, 0.8333, 0.4869], ["Si", 0.1667, 1.0, 0.4869], ["Si", 0.3333, 0.3333, 0.4869], ["Si", 0.5, 0.6667, 0.4869], ["Si", 0.5, 0.1667, 0.4869], ["Si", 0.6667, 0.5, 0.4869], ["Si", 0.8333, 0.8333, 0.4869], ["Si", 0.6667, 1.0, 0.4869], ["Si", 0.8333, 0.3333, 0.4869], ["Si", 0.0, 0.6667, 0.4869], ["Si", 0.0, 0.1667, 0.4869], ["C", 0.1667, 0.6667, 0.4731], ["C", 0.3333, 0.0, 0.4731], ["C", 0.1667, 0.1667, 0.4731], ["C", 0.3333, 0.5, 0.4731], ["C", 0.5, 0.8333, 0.4731], ["C", 0.5, 0.3333, 0.4731], ["C", 0.6667, 0.6667, 0.4731], ["C", 0.8333, 0.0, 0.4731], ["C", 0.6667, 0.1667, 0.4731], ["C", 0.8333, 0.5, 0.4731], ["C", 0.0, 0.8333, 0.4731], ["C", 0.0, 0.3333, 0.4731], ["Si", 0.1667, 0.6667, 0.4321], ["Si", 0.3333, 0.0, 0.4321], ["Si", 0.1667, 0.1667, 0.4321], ["Si", 0.3333, 0.5, 0.4321], ["Si", 0.5, 0.8333, 0.4321], ["Si", 0.5, 0.3333, 0.4321], ["Si", 0.6667, 0.6667, 0.4321], ["Si", 0.8333, 0.0, 0.4321], ["Si", 0.6667, 0.1667, 0.4321], ["Si", 0.8333, 0.5, 0.4321], ["Si", 0.0, 0.8333, 0.4321], ["Si", 0.0, 0.3333, 0.4321], ["C", 1.0, 0.5, 0.4185], ["C", 0.1667, 0.8333, 0.4185], ["C", 0.0, 0.0, 0.4185], ["C", 0.1667, 0.3333, 0.4185], ["C", 0.3333, 0.6667, 0.4185], ["C", 0.3333, 0.1667, 0.4185], ["C", 0.5, 0.5, 0.4185], ["C", 0.6667, 0.8333, 0.4185], ["C", 0.5, 1.0, 0.4185], ["C", 0.6667, 0.3333, 0.4185], ["C", 0.8333, 0.6667, 0.4185], ["C", 0.8333, 0.1667, 0.4185], ["Si", 1.0, 0.5, 0.3773], ["Si", 0.1667, 0.8333, 0.3773], ["Si", 0.0, 0.0, 0.3773], ["Si", 0.1667, 0.3333, 0.3773], ["Si", 0.3333, 0.6667, 0.3773], ["Si", 0.3333, 0.1667, 0.3773], ["Si", 0.5, 0.5, 0.3773], ["Si", 0.6667, 0.8333, 0.3773], ["Si", 0.5, 1.0, 0.3773], ["Si", 0.6667, 0.3333, 0.3773], ["Si", 0.8333, 0.6667, 0.3773], ["Si", 0.8333, 0.1667, 0.3773], ["C", 0.1667, 0.6667, 0.3635], ["C", 0.3333, 0.0, 0.3635], ["C", 0.1667, 0.1667, 0.3635], ["C", 0.3333, 0.5, 0.3635], ["C", 0.5, 0.8333, 0.3635], ["C", 0.5, 0.3333, 0.3635], ["C", 0.6667, 0.6667, 0.3635], ["C", 0.8333, 0.0, 0.3635], ["C", 0.6667, 0.1667, 0.3635], ["C", 0.8333, 0.5, 0.3635], ["C", 0.0, 0.8333, 0.3635], ["C", 0.0, 0.3333, 0.3635], ["H", 0.1667, 0.6667, 0.3403], ["H", 0.3333, 0.0, 0.3403], ["H", 0.1667, 0.1667, 0.3403], ["H", 0.3333, 0.5, 0.3403], ["H", 0.5, 0.8333, 0.3403], ["H", 0.5, 0.3333, 0.3403], ["H", 0.6667, 0.6667, 0.3403], ["H", 0.8333, 0.0, 0.3403], ["H", 0.6667, 0.1667, 0.3403], ["H", 0.8333, 0.5, 0.3403], ["H", 0.0, 0.8333, 0.3403], ["H", 0.0, 0.3333, 0.3403], ["Si", 0.9997, 0.5056, 0.0002], ["Si", 0.1688, 0.8362, 0.0004], ["Si", 0.9998, 0.0028, 0.9998], ["Si", 0.1648, 0.3317, 0.9989], ["Si", 0.3294, 0.6677, 0.9995], ["Si", 0.3291, 0.1668, 0.0001], ["Si", 0.5012, 0.5043, 0.999], ["Si", 0.6655, 0.8326, 0.9994], ["Si", 0.4995, 0.0051, 0.0005], ["Si", 0.6682, 0.3362, 0.0004], ["Si", 0.8304, 0.6676, 0.0003], ["Si", 0.8291, 0.1669, 0.9997], ["C", 0.1656, 0.669, 0.0144], ["C", 0.3329, 0.0027, 0.0142], ["C", 0.1651, 0.1679, 0.0143], ["C", 0.3318, 0.5006, 0.0125], ["C", 0.499, 0.8356, 0.0125], ["C", 0.4988, 0.3348, 0.0124], ["C", 0.6659, 0.6682, 0.0143], ["C", 0.8319, 0.0011, 0.0129], ["C", 0.6658, 0.1691, 0.0144], ["C", 0.8325, 0.5024, 0.0141], ["C", 0.9995, 0.8348, 0.0128], ["C", 0.9987, 0.3353, 0.0122], ["Si", 0.1665, 0.667, 0.055], ["Si", 0.3333, 0.0005, 0.055], ["Si", 0.1665, 0.167, 0.0549], ["Si", 0.333, 0.4999, 0.0541], ["Si", 0.4999, 0.8336, 0.0543], ["Si", 0.4997, 0.3337, 0.0543], ["Si", 0.6665, 0.6669, 0.0549], ["Si", 0.833, 0.0001, 0.0544], ["Si", 0.6665, 0.1671, 0.055], ["Si", 0.8332, 0.5004, 0.0549], ["Si", 0.9999, 0.8336, 0.0544], ["Si", 0.9999, 0.3337, 0.0542], ["C", 0.1667, 0.5, 0.0684], ["C", 0.3333, 0.8333, 0.0684], ["C", 0.1667, 1.0, 0.0684], ["C", 0.3333, 0.3333, 0.0684], ["C", 0.5, 0.6667, 0.0684], ["C", 0.5, 0.1667, 0.0684], ["C", 0.6667, 0.5, 0.0684], ["C", 0.8333, 0.8333, 0.0684], ["C", 0.6667, 1.0, 0.0684], ["C", 0.8333, 0.3333, 0.0684], ["C", 0.0, 0.6667, 0.0684], ["C", 0.0, 0.1667, 0.0684], ["Si", 0.1667, 0.5, 0.1096], ["Si", 0.3333, 0.8333, 0.1096], ["Si", 0.1667, 1.0, 0.1096], ["Si", 0.3333, 0.3333, 0.1096], ["Si", 0.5, 0.6667, 0.1096], ["Si", 0.5, 0.1667, 0.1096], ["Si", 0.6667, 0.5, 0.1096], ["Si", 0.8333, 0.8333, 0.1096], ["Si", 0.6667, 1.0, 0.1096], ["Si", 0.8333, 0.3333, 0.1096], ["Si", 0.0, 0.6667, 0.1096], ["Si", 0.0, 0.1667, 0.1096], ["C", 0.1667, 0.6667, 0.1233], ["C", 0.3333, 0.0, 0.1233], ["C", 0.1667, 0.1667, 0.1233], ["C", 0.3333, 0.5, 0.1233], ["C", 0.5, 0.8333, 0.1233], ["C", 0.5, 0.3333, 0.1233], ["C", 0.6667, 0.6667, 0.1233], ["C", 0.8333, 0.0, 0.1233], ["C", 0.6667, 0.1667, 0.1233], ["C", 0.8333, 0.5, 0.1233], ["C", 0.0, 0.8333, 0.1233], ["C", 0.0, 0.3333, 0.1233], ["Si", 0.1667, 0.6667, 0.1644], ["Si", 0.3333, 0.0, 0.1644], ["Si", 0.1667, 0.1667, 0.1644], ["Si", 0.3333, 0.5, 0.1644], ["Si", 0.5, 0.8333, 0.1644], ["Si", 0.5, 0.3333, 0.1644], ["Si", 0.6667, 0.6667, 0.1644], ["Si", 0.8333, 0.0, 0.1644], ["Si", 0.6667, 0.1667, 0.1644], ["Si", 0.8333, 0.5, 0.1644], ["Si", 0.0, 0.8333, 0.1644], ["Si", 0.0, 0.3333, 0.1644], ["C", 1.0, 0.5, 0.178], ["C", 0.1667, 0.8333, 0.178], ["C", 0.0, 0.0, 0.178], ["C", 0.1667, 0.3333, 0.178], ["C", 0.3333, 0.6667, 0.178], ["C", 0.3333, 0.1667, 0.178], ["C", 0.5, 0.5, 0.178], ["C", 0.6667, 0.8333, 0.178], ["C", 0.5, 1.0, 0.178], ["C", 0.6667, 0.3333, 0.178], ["C", 0.8333, 0.6667, 0.178], ["C", 0.8333, 0.1667, 0.178], ["Si", 1.0, 0.5, 0.2192], ["Si", 0.1667, 0.8333, 0.2192], ["Si", 0.0, 0.0, 0.2192], ["Si", 0.1667, 0.3333, 0.2192], ["Si", 0.3333, 0.6667, 0.2192], ["Si", 0.3333, 0.1667, 0.2192], ["Si", 0.5, 0.5, 0.2192], ["Si", 0.6667, 0.8333, 0.2192], ["Si", 0.5, 1.0, 0.2192], ["Si", 0.6667, 0.3333, 0.2192], ["Si", 0.8333, 0.6667, 0.2192], ["Si", 0.8333, 0.1667, 0.2192], ["C", 0.1667, 0.6667, 0.2329], ["C", 0.3333, 0.0, 0.2329], ["C", 0.1667, 0.1667, 0.2329], ["C", 0.3333, 0.5, 0.2329], ["C", 0.5, 0.8333, 0.2329], ["C", 0.5, 0.3333, 0.2329], ["C", 0.6667, 0.6667, 0.2329], ["C", 0.8333, 0.0, 0.2329], ["C", 0.6667, 0.1667, 0.2329], ["C", 0.8333, 0.5, 0.2329], ["C", 0.0, 0.8333, 0.2329], ["C", 0.0, 0.3333, 0.2329], ["H", 0.1667, 0.6667, 0.2562], ["H", 0.3333, 0.0, 0.2562], ["H", 0.1667, 0.1667, 0.2562], ["H", 0.3333, 0.5, 0.2562], ["H", 0.5, 0.8333, 0.2562], ["H", 0.5, 0.3333, 0.2562], ["H", 0.6667, 0.6667, 0.2562], ["H", 0.8333, 0.0, 0.2562], ["H", 0.6667, 0.1667, 0.2562], ["H", 0.8333, 0.5, 0.2562], ["H", 0.0, 0.8333, 0.2562], ["H", 0.0, 0.3333, 0.2562], ["O", 0.1964, 0.1646, 0.739], ["O", 0.1885, 0.0347, 0.9165], ["O", 0.5482, 0.7331, 0.6845], ["Ti", 0.9982, 0.8396, 0.6613], ["O", 0.9217, 0.7099, 0.7571], ["O", 0.519, 0.5132, 0.6323], ["O", 0.1386, 0.0033, 0.6788], ["O", 0.3103, 0.1514, 0.9643], ["O", 0.3691, 0.7044, 0.7521], ["O", 0.0606, 0.5011, 0.8173], ["O", 0.7602, 0.432, 0.7218], ["Ta", 0.7364, 0.5307, 0.7504], ["O", 0.1063, 0.3289, 0.7482], ["O", 0.6275, 0.5164, 0.6802], ["Ti", 0.2078, 0.3124, 0.7174], ["O", 0.4101, 0.571, 0.8556], ["Ta", 0.5139, 0.6889, 0.7256], ["Ta", 0.7959, 0.9975, 0.8889], ["O", 0.3373, 0.1906, 0.6322], ["O", 0.5368, 0.3927, 0.7618], ["O", 0.0376, 0.7052, 0.6795], ["O", 0.8159, 0.3907, 0.8446], ["Ta", 0.5609, 0.7232, 0.8297], ["O", 0.1874, 0.542, 0.9129], ["O", 0.0846, 0.2863, 0.8087], ["Ti", 0.6746, 0.6737, 0.6596], ["O", 0.1523, 0.3151, 0.6318], ["O", 0.664, 0.8162, 0.9641], ["O", 0.6603, 0.6309, 0.819], ["Ta", 0.3023, 0.4878, 0.8936], ["O", 0.0002, 0.5293, 0.9647], ["O", 0.3493, 0.7086, 0.821], ["Ta", 0.9033, 0.2876, 0.8295], ["O", 0.501, 0.1538, 0.9187], ["O", 0.8677, 0.1458, 0.8577], ["Ti", 0.1813, 0.1642, 0.659], ["O", 0.3105, 0.8431, 0.9174], ["O", 0.5581, 0.3596, 0.8276], ["Ta", 0.7015, 0.0446, 0.7656], ["O", 0.7822, 0.4725, 0.7874], ["Ta", 0.8468, 0.5262, 0.9353], ["O", 0.3679, 0.4936, 0.7223], ["O", 0.8598, 0.1949, 0.6319], ["O", 0.9769, 0.1183, 0.9094], ["O", 0.8899, 0.0649, 0.7662], ["O", 0.8312, 0.6917, 0.6321], ["Ta", 0.3853, 0.8157, 0.784], ["O", 0.3799, 0.5039, 0.8001], ["O", 0.6559, 0.6519, 0.7388], ["O", 0.3347, 0.6946, 0.6318], ["O", 0.7035, 0.5496, 0.9161], ["O", 0.1542, 0.51, 0.6784], ["Ta", 0.6409, 0.6712, 0.9353], ["O", 0.6875, 0.3416, 0.9645], ["O", 0.0089, 0.0153, 0.9643], ["Ti", 0.1848, 0.6782, 0.9375], ["O", 0.6469, 0.0467, 0.6847], ["O", 0.2742, 0.3201, 0.9104], ["O", 0.04, 0.9748, 0.7913], ["O", 0.6479, 0.831, 0.6334], ["Ta", 0.4492, 0.371, 0.7975], ["Ta", 0.328, 0.0088, 0.9358], ["Ta", 0.2219, 0.4885, 0.826], ["O", 0.7237, 0.1818, 0.739], ["O", 0.5382, 0.2309, 0.6873], ["O", 0.0617, 0.224, 0.6844], ["O", 0.0286, 0.504, 0.6318], ["O", 0.627, 0.8911, 0.7382], ["O", 0.3092, 0.6667, 0.9645], ["Ta", 0.5337, 0.894, 0.662], ["O", 0.1565, 0.3083, 0.9636], ["Ta", 0.6761, 0.1797, 0.9368], ["O", 0.3498, 0.8232, 0.6804], ["Ta", 0.0916, 0.1739, 0.7729], ["O", 0.0224, 0.0023, 0.6318], ["O", 0.8182, 0.6573, 0.9644], ["Ta", 0.1795, 0.6809, 0.6611], ["O", 0.1892, 0.8451, 0.9647], ["O", 0.4998, 0.0094, 0.7757], ["O", 0.8043, 0.1614, 0.9643], ["O", 0.9311, 0.6978, 0.8244], ["Ta", 0.0231, 0.7977, 0.7909], ["Ta", 0.1271, 0.1575, 0.9355], ["O", 0.4814, 0.6273, 0.9117], ["O", 0.1483, 0.8132, 0.6315], ["Ti", 0.6967, 0.2399, 0.7028], ["O", 0.6752, 0.0413, 0.9091], ["O", 0.7718, 0.8339, 0.9096], ["O", 0.2745, 0.209, 0.7952], ["O", 0.641, 0.336, 0.6327], ["O", 0.8347, 0.8069, 0.6793], ["O", 0.509, 0.9973, 0.6311], ["O", 0.7764, 0.1803, 0.8012], ["O", 0.0132, 0.6594, 0.9178], ["O", 0.8582, 0.3311, 0.6812], ["Ti", 0.7617, 0.5057, 0.8244], ["Ti", 0.5121, 0.343, 0.661], ["O", 0.3289, 0.3, 0.6808], ["O", 0.5178, 0.5221, 0.9639], ["O", 0.6743, 0.8597, 0.8572], ["O", 0.2078, 0.8169, 0.787], ["O", 0.5019, 0.0303, 0.9648], ["Ta", 0.0033, 0.3317, 0.6595], ["O", 0.59, 0.8487, 0.7968], ["O", 0.1487, 0.4007, 0.8623], ["O", 0.8087, 0.3474, 0.9168]]}, "structure_after_r2scan": {"lattice_angstrom": [[9.228, 5.328, 0.0], [-9.228, 5.328, 0.0], [0.0, 0.0, 45.943]], "sites_fractional": [["Si", 0.0045, 0.5002, 0.596], ["Si", 0.1647, 0.8306, 0.596], ["Si", 0.0036, 0.9997, 0.5964], ["Si", 0.1669, 0.3308, 0.5961], ["Si", 0.3348, 0.6708, 0.5965], ["Si", 0.3361, 0.1703, 0.5962], ["Si", 0.503, 0.5014, 0.5969], ["Si", 0.6645, 0.8329, 0.5968], ["Si", 0.5026, 0.0007, 0.5959], ["Si", 0.6639, 0.3333, 0.5976], ["Si", 0.8337, 0.6695, 0.5963], ["Si", 0.8378, 0.1704, 0.5968], ["C", 0.1678, 0.667, 0.5822], ["C", 0.3339, 0.0005, 0.5839], ["C", 0.1682, 0.1665, 0.5823], ["C", 0.3344, 0.5013, 0.5842], ["C", 0.5011, 0.8343, 0.5822], ["C", 0.5008, 0.335, 0.5823], ["C", 0.6672, 0.6684, 0.5828], ["C", 0.8343, 0.0001, 0.5843], ["C", 0.6691, 0.1688, 0.5835], ["C", 0.8348, 0.5006, 0.5845], ["C", 0.0006, 0.8333, 0.5823], ["C", 0.0026, 0.3344, 0.5821], ["Si", 0.1668, 0.6665, 0.5415], ["Si", 0.3333, 0.0001, 0.542], ["Si", 0.1669, 0.1666, 0.5415], ["Si", 0.3335, 0.5002, 0.5422], ["Si", 0.5002, 0.8332, 0.5415], ["Si", 0.5, 0.3337, 0.5417], ["Si", 0.6666, 0.667, 0.5418], ["Si", 0.8333, 0.9997, 0.5423], ["Si", 0.6672, 0.1672, 0.5421], ["Si", 0.8334, 0.4999, 0.5423], ["Si", 0.9999, 0.8332, 0.5415], ["Si", 0.0004, 0.3335, 0.5415], ["C", 0.1667, 0.5, 0.5281], ["C", 0.3333, 0.8333, 0.5281], ["C", 0.1667, 1.0, 0.5281], ["C", 0.3333, 0.3333, 0.5281], ["C", 0.5, 0.6667, 0.5281], ["C", 0.5, 0.1667, 0.5281], ["C", 0.6667, 0.5, 0.5281], ["C", 0.8333, 0.8333, 0.5281], ["C", 0.6667, 1.0, 0.5281], ["C", 0.8333, 0.3333, 0.5281], ["C", 0.0, 0.6667, 0.5281], ["C", 0.0, 0.1667, 0.5281], ["Si", 0.1667, 0.5, 0.4869], ["Si", 0.3333, 0.8333, 0.4869], ["Si", 0.1667, 1.0, 0.4869], ["Si", 0.3333, 0.3333, 0.4869], ["Si", 0.5, 0.6667, 0.4869], ["Si", 0.5, 0.1667, 0.4869], ["Si", 0.6667, 0.5, 0.4869], ["Si", 0.8333, 0.8333, 0.4869], ["Si", 0.6667, 1.0, 0.4869], ["Si", 0.8333, 0.3333, 0.4869], ["Si", 0.0, 0.6667, 0.4869], ["Si", 0.0, 0.1667, 0.4869], ["C", 0.1667, 0.6667, 0.4731], ["C", 0.3333, 0.0, 0.4731], ["C", 0.1667, 0.1667, 0.4731], ["C", 0.3333, 0.5, 0.4731], ["C", 0.5, 0.8333, 0.4731], ["C", 0.5, 0.3333, 0.4731], ["C", 0.6667, 0.6667, 0.4731], ["C", 0.8333, 0.0, 0.4731], ["C", 0.6667, 0.1667, 0.4731], ["C", 0.8333, 0.5, 0.4731], ["C", 0.0, 0.8333, 0.4731], ["C", 0.0, 0.3333, 0.4731], ["Si", 0.1667, 0.6667, 0.4321], ["Si", 0.3333, 0.0, 0.4321], ["Si", 0.1667, 0.1667, 0.4321], ["Si", 0.3333, 0.5, 0.4321], ["Si", 0.5, 0.8333, 0.4321], ["Si", 0.5, 0.3333, 0.4321], ["Si", 0.6667, 0.6667, 0.4321], ["Si", 0.8333, 0.0, 0.4321], ["Si", 0.6667, 0.1667, 0.4321], ["Si", 0.8333, 0.5, 0.4321], ["Si", 0.0, 0.8333, 0.4321], ["Si", 0.0, 0.3333, 0.4321], ["C", 1.0, 0.5, 0.4185], ["C", 0.1667, 0.8333, 0.4185], ["C", 0.0, 0.0, 0.4185], ["C", 0.1667, 0.3333, 0.4185], ["C", 0.3333, 0.6667, 0.4185], ["C", 0.3333, 0.1667, 0.4185], ["C", 0.5, 0.5, 0.4185], ["C", 0.6667, 0.8333, 0.4185], ["C", 0.5, 1.0, 0.4185], ["C", 0.6667, 0.3333, 0.4185], ["C", 0.8333, 0.6667, 0.4185], ["C", 0.8333, 0.1667, 0.4185], ["Si", 1.0, 0.5, 0.3773], ["Si", 0.1667, 0.8333, 0.3773], ["Si", 0.0, 0.0, 0.3773], ["Si", 0.1667, 0.3333, 0.3773], ["Si", 0.3333, 0.6667, 0.3773], ["Si", 0.3333, 0.1667, 0.3773], ["Si", 0.5, 0.5, 0.3773], ["Si", 0.6667, 0.8333, 0.3773], ["Si", 0.5, 1.0, 0.3773], ["Si", 0.6667, 0.3333, 0.3773], ["Si", 0.8333, 0.6667, 0.3773], ["Si", 0.8333, 0.1667, 0.3773], ["C", 0.1667, 0.6667, 0.3635], ["C", 0.3333, 0.0, 0.3635], ["C", 0.1667, 0.1667, 0.3635], ["C", 0.3333, 0.5, 0.3635], ["C", 0.5, 0.8333, 0.3635], ["C", 0.5, 0.3333, 0.3635], ["C", 0.6667, 0.6667, 0.3635], ["C", 0.8333, 0.0, 0.3635], ["C", 0.6667, 0.1667, 0.3635], ["C", 0.8333, 0.5, 0.3635], ["C", 0.0, 0.8333, 0.3635], ["C", 0.0, 0.3333, 0.3635], ["H", 0.1667, 0.6667, 0.3403], ["H", 0.3333, 0.0, 0.3403], ["H", 0.1667, 0.1667, 0.3403], ["H", 0.3333, 0.5, 0.3403], ["H", 0.5, 0.8333, 0.3403], ["H", 0.5, 0.3333, 0.3403], ["H", 0.6667, 0.6667, 0.3403], ["H", 0.8333, 0.0, 0.3403], ["H", 0.6667, 0.1667, 0.3403], ["H", 0.8333, 0.5, 0.3403], ["H", 0.0, 0.8333, 0.3403], ["H", 0.0, 0.3333, 0.3403], ["Si", 0.9993, 0.5026, 0.0005], ["Si", 0.1684, 0.8331, 0.0005], ["Si", 0.9988, 0.9991, 0.0002], ["Si", 0.1642, 0.3284, 0.9991], ["Si", 0.3285, 0.6643, 0.9997], ["Si", 0.3285, 0.1635, 0.0002], ["Si", 0.4999, 0.5002, 0.9996], ["Si", 0.6646, 0.8288, 0.9995], ["Si", 0.4992, 0.0021, 0.0007], ["Si", 0.6678, 0.3327, 0.0003], ["Si", 0.8296, 0.6641, 0.0004], ["Si", 0.8283, 0.1632, 0.9999], ["C", 0.1652, 0.6663, 0.0145], ["C", 0.3325, 0.0, 0.0142], ["C", 0.1647, 0.165, 0.0143], ["C", 0.331, 0.4976, 0.0126], ["C", 0.4985, 0.8327, 0.0125], ["C", 0.4985, 0.3314, 0.0124], ["C", 0.6653, 0.6651, 0.0144], ["C", 0.831, 0.9978, 0.013], ["C", 0.6654, 0.1663, 0.0144], ["C", 0.832, 0.4994, 0.0141], ["C", 0.9989, 0.8316, 0.0128], ["C", 0.9982, 0.3325, 0.0121], ["Si", 0.1664, 0.6666, 0.055], ["Si", 0.3331, 0.0, 0.055], ["Si", 0.1664, 0.1665, 0.0549], ["Si", 0.3328, 0.4994, 0.0542], ["Si", 0.4997, 0.8331, 0.0543], ["Si", 0.4997, 0.3329, 0.0543], ["Si", 0.6664, 0.6664, 0.0549], ["Si", 0.8328, 0.9995, 0.0545], ["Si", 0.6664, 0.1667, 0.055], ["Si", 0.833, 0.4999, 0.0549], ["Si", 0.9998, 0.8329, 0.0545], ["Si", 0.9998, 0.3331, 0.0542], ["C", 0.1667, 0.5, 0.0684], ["C", 0.3333, 0.8333, 0.0684], ["C", 0.1667, 1.0, 0.0684], ["C", 0.3333, 0.3333, 0.0684], ["C", 0.5, 0.6667, 0.0684], ["C", 0.5, 0.1667, 0.0684], ["C", 0.6667, 0.5, 0.0684], ["C", 0.8333, 0.8333, 0.0684], ["C", 0.6667, 1.0, 0.0684], ["C", 0.8333, 0.3333, 0.0684], ["C", 0.0, 0.6667, 0.0684], ["C", 0.0, 0.1667, 0.0684], ["Si", 0.1667, 0.5, 0.1096], ["Si", 0.3333, 0.8333, 0.1096], ["Si", 0.1667, 1.0, 0.1096], ["Si", 0.3333, 0.3333, 0.1096], ["Si", 0.5, 0.6667, 0.1096], ["Si", 0.5, 0.1667, 0.1096], ["Si", 0.6667, 0.5, 0.1096], ["Si", 0.8333, 0.8333, 0.1096], ["Si", 0.6667, 1.0, 0.1096], ["Si", 0.8333, 0.3333, 0.1096], ["Si", 0.0, 0.6667, 0.1096], ["Si", 0.0, 0.1667, 0.1096], ["C", 0.1667, 0.6667, 0.1233], ["C", 0.3333, 0.0, 0.1233], ["C", 0.1667, 0.1667, 0.1233], ["C", 0.3333, 0.5, 0.1233], ["C", 0.5, 0.8333, 0.1233], ["C", 0.5, 0.3333, 0.1233], ["C", 0.6667, 0.6667, 0.1233], ["C", 0.8333, 0.0, 0.1233], ["C", 0.6667, 0.1667, 0.1233], ["C", 0.8333, 0.5, 0.1233], ["C", 0.0, 0.8333, 0.1233], ["C", 0.0, 0.3333, 0.1233], ["Si", 0.1667, 0.6667, 0.1644], ["Si", 0.3333, 0.0, 0.1644], ["Si", 0.1667, 0.1667, 0.1644], ["Si", 0.3333, 0.5, 0.1644], ["Si", 0.5, 0.8333, 0.1644], ["Si", 0.5, 0.3333, 0.1644], ["Si", 0.6667, 0.6667, 0.1644], ["Si", 0.8333, 0.0, 0.1644], ["Si", 0.6667, 0.1667, 0.1644], ["Si", 0.8333, 0.5, 0.1644], ["Si", 0.0, 0.8333, 0.1644], ["Si", 0.0, 0.3333, 0.1644], ["C", 1.0, 0.5, 0.178], ["C", 0.1667, 0.8333, 0.178], ["C", 0.0, 0.0, 0.178], ["C", 0.1667, 0.3333, 0.178], ["C", 0.3333, 0.6667, 0.178], ["C", 0.3333, 0.1667, 0.178], ["C", 0.5, 0.5, 0.178], ["C", 0.6667, 0.8333, 0.178], ["C", 0.5, 1.0, 0.178], ["C", 0.6667, 0.3333, 0.178], ["C", 0.8333, 0.6667, 0.178], ["C", 0.8333, 0.1667, 0.178], ["Si", 1.0, 0.5, 0.2192], ["Si", 0.1667, 0.8333, 0.2192], ["Si", 0.0, 0.0, 0.2192], ["Si", 0.1667, 0.3333, 0.2192], ["Si", 0.3333, 0.6667, 0.2192], ["Si", 0.3333, 0.1667, 0.2192], ["Si", 0.5, 0.5, 0.2192], ["Si", 0.6667, 0.8333, 0.2192], ["Si", 0.5, 1.0, 0.2192], ["Si", 0.6667, 0.3333, 0.2192], ["Si", 0.8333, 0.6667, 0.2192], ["Si", 0.8333, 0.1667, 0.2192], ["C", 0.1667, 0.6667, 0.2329], ["C", 0.3333, 0.0, 0.2329], ["C", 0.1667, 0.1667, 0.2329], ["C", 0.3333, 0.5, 0.2329], ["C", 0.5, 0.8333, 0.2329], ["C", 0.5, 0.3333, 0.2329], ["C", 0.6667, 0.6667, 0.2329], ["C", 0.8333, 0.0, 0.2329], ["C", 0.6667, 0.1667, 0.2329], ["C", 0.8333, 0.5, 0.2329], ["C", 0.0, 0.8333, 0.2329], ["C", 0.0, 0.3333, 0.2329], ["H", 0.1667, 0.6667, 0.2562], ["H", 0.3333, 0.0, 0.2562], ["H", 0.1667, 0.1667, 0.2562], ["H", 0.3333, 0.5, 0.2562], ["H", 0.5, 0.8333, 0.2562], ["H", 0.5, 0.3333, 0.2562], ["H", 0.6667, 0.6667, 0.2562], ["H", 0.8333, 0.0, 0.2562], ["H", 0.6667, 0.1667, 0.2562], ["H", 0.8333, 0.5, 0.2562], ["H", 0.0, 0.8333, 0.2562], ["H", 0.0, 0.3333, 0.2562], ["O", 0.2074, 0.1488, 0.7391], ["O", 0.1876, 0.026, 0.9167], ["O", 0.5442, 0.7181, 0.6841], ["Ti", 0.9958, 0.8346, 0.6611], ["O", 0.9288, 0.6904, 0.7578], ["O", 0.5196, 0.5074, 0.6324], ["O", 0.1379, 0.9976, 0.6789], ["O", 0.3085, 0.1458, 0.9643], ["O", 0.3799, 0.6912, 0.7514], ["O", 0.0675, 0.4869, 0.8151], ["O", 0.7596, 0.4104, 0.7225], ["Ta", 0.7427, 0.5134, 0.7508], ["O", 0.119, 0.3134, 0.7497], ["O", 0.6314, 0.5077, 0.68], ["Ti", 0.2149, 0.2972, 0.7179], ["O", 0.412, 0.5517, 0.8561], ["Ta", 0.5217, 0.6734, 0.7251], ["Ta", 0.7988, 0.9824, 0.8899], ["O", 0.3397, 0.1862, 0.6321], ["O", 0.5451, 0.379, 0.7639], ["O", 0.0337, 0.6993, 0.6795], ["O", 0.8319, 0.3729, 0.8453], ["Ta", 0.5639, 0.703, 0.83], ["O", 0.1853, 0.5327, 0.9129], ["O", 0.0913, 0.268, 0.8096], ["Ti", 0.6731, 0.6636, 0.659], ["O", 0.1547, 0.3113, 0.632], ["O", 0.6616, 0.8088, 0.9642], ["O", 0.6475, 0.5937, 0.8178], ["Ta", 0.3009, 0.4779, 0.894], ["O", 0.0002, 0.5254, 0.9648], ["O", 0.361, 0.6982, 0.822], ["Ta", 0.9153, 0.2661, 0.8296], ["O", 0.5017, 0.1451, 0.9183], ["O", 0.8729, 0.1219, 0.8574], ["Ti", 0.1832, 0.1576, 0.6586], ["O", 0.3095, 0.8358, 0.9174], ["O", 0.5709, 0.3352, 0.8287], ["Ta", 0.7163, 0.0287, 0.7652], ["O", 0.7902, 0.4516, 0.788], ["Ta", 0.8447, 0.5177, 0.9355], ["O", 0.3751, 0.4773, 0.7226], ["O", 0.8622, 0.1907, 0.632], ["O", 0.9759, 0.1078, 0.9104], ["O", 0.9046, 0.0487, 0.7673], ["O", 0.8318, 0.6878, 0.632], ["Ta", 0.3972, 0.8008, 0.7838], ["O", 0.3822, 0.4909, 0.8001], ["O", 0.6616, 0.6322, 0.7383], ["O", 0.3359, 0.6928, 0.6321], ["O", 0.6988, 0.5374, 0.9165], ["O", 0.1517, 0.5054, 0.6787], ["Ta", 0.6383, 0.6603, 0.9362], ["O", 0.6883, 0.3355, 0.9643], ["O", 0.007, 0.0078, 0.9646], ["Ti", 0.1826, 0.6698, 0.9375], ["O", 0.6439, 0.0281, 0.6849], ["O", 0.2742, 0.3118, 0.9108], ["O", 0.0597, 0.9588, 0.7911], ["O", 0.6454, 0.8223, 0.6332], ["Ta", 0.4666, 0.367, 0.8001], ["Ta", 0.3286, 0.0015, 0.9359], ["Ta", 0.2275, 0.4774, 0.8257], ["O", 0.7384, 0.1647, 0.7386], ["O", 0.5419, 0.2189, 0.6869], ["O", 0.0678, 0.2203, 0.6846], ["O", 0.0296, 0.4993, 0.632], ["O", 0.6424, 0.8735, 0.7383], ["O", 0.3073, 0.6606, 0.9646], ["Ta", 0.5272, 0.8793, 0.6612], ["O", 0.1564, 0.3028, 0.9637], ["Ta", 0.6766, 0.171, 0.9366], ["O", 0.3461, 0.8147, 0.6806], ["Ta", 0.108, 0.1577, 0.7737], ["O", 0.0235, 0.999, 0.6319], ["O", 0.8151, 0.6502, 0.9644], ["Ta", 0.1752, 0.6752, 0.6609], ["O", 0.1895, 0.8399, 0.9647], ["O", 0.5137, 0.9927, 0.7751], ["O", 0.8034, 0.1539, 0.9644], ["O", 0.9308, 0.681, 0.8246], ["Ta", 0.0323, 0.7773, 0.7915], ["Ta", 0.1287, 0.1496, 0.9365], ["O", 0.4792, 0.6183, 0.9122], ["O", 0.1465, 0.8085, 0.6316], ["Ti", 0.6959, 0.2184, 0.7024], ["O", 0.6785, 0.0305, 0.9093], ["O", 0.7754, 0.8221, 0.9109], ["O", 0.2897, 0.2045, 0.7967], ["O", 0.6436, 0.3308, 0.6326], ["O", 0.8324, 0.8023, 0.6789], ["O", 0.5101, 0.9927, 0.6314], ["O", 0.7859, 0.1598, 0.8016], ["O", 0.0107, 0.651, 0.9177], ["O", 0.8573, 0.3157, 0.6815], ["Ti", 0.772, 0.4815, 0.8253], ["Ti", 0.5157, 0.3334, 0.6608], ["O", 0.3334, 0.2899, 0.6808], ["O", 0.5141, 0.5128, 0.9643], ["O", 0.6793, 0.8354, 0.8576], ["O", 0.2163, 0.7946, 0.7878], ["O", 0.5015, 0.026, 0.9648], ["Ta", 0.0073, 0.3267, 0.6594], ["O", 0.598, 0.8277, 0.7968], ["O", 0.1471, 0.3893, 0.8619], ["O", 0.8104, 0.3398, 0.917]]}, "definitions": "The barrier for holes is the channel's valence edge less the insulator's, and that for electrons is the insulator's conduction edge less the channel's. By our own rule, the glass's valence edge passes over one filled level for every 20 anions, which in oxides usually puts it 0.2 to 0.7 eV under the highest, and with nitrogen can put it further. Its conduction edge passes over up to as many empty levels that are spread over fewer than ten atoms.", "run_times": ["r²SCAN and HSE06 on the channel's crystal (8 atoms): 8 s on 16 vCPUs (Intel Xeon).", "melt, quench and vibrations of the glass with PET-MAD, 6 runs (97 atoms): 1,392 to 2,177 s each on 4 vCPUs (AMD EPYC).", "r²SCAN relaxation of the glass in the DFT code, 6 runs (97 atoms): 193 to 1,051 s each on 16 vCPUs (AMD EPYC, Intel Xeon).", "levels of the glass in the DFT code, once with HSE06 and twice with dielectric-dependent PBE0, 6 runs (97 atoms): 262 to 552 s each on 16 vCPUs (AMD EPYC, Intel Xeon).", "melt and quench of the insulator on the channel with PET-MAD, 10 runs (274 atoms): 732 to 4,322 s each on 16 vCPUs (AMD EPYC, Intel Xeon).", "r²SCAN relaxation of the stack in the DFT code, 10 runs (370 atoms): 212 to 464 s each on 16 vCPUs (AMD EPYC)."]}